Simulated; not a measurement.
{"formula": "Fe7C3", "space_group": "Pnma", "property": "magnetic ground state among collinear orders", "method": {"name": "r²SCAN", "program": "dft", "known_error": "On metals of V to Ni other than oxides and halides in our tests, it told rightly whether a magnet has a net moment or is an antiferromagnet in 82 of 96, made strong magnets' net moments 14% too large on average, and gave moments to 13 of 22 that have no magnetic order. Its competing phases and elements may have used any of our builds. Put on one zero, their energies agreed within 0.13 meV per atom in nine of ten, but about one magnetic run in fifty ended in another state."}, "notes": ["The moments are spins alone, and a site's is that within a sphere whose radius is about 0.4 of its atom's shortest bond.", "A label such as Fe1 counts that element's sites, in the structure's order.", "Moments that are too large can reverse the polarisation's sign, as they do in iron.", "r²SCAN puts the magnetic metals Cr, Fe and Co too low in energy beside many of their compounds, so one that has been made can seem unstable, most of all where that element is among its competing phases.", "In our tests r²SCAN made most magnetic metals' net moments too large, a few by over half. A weak moment can be several times too large, and even a large one may not be real."], "caution": "Some of these results are doubtful; see the notes after them.", "values": {"magnetic_order": "ferromagnetic", "kind_of_order_is_decided_in_this_method": true, "net_moment_μB_per_formula_unit": 14.97, "magnetisation_T": 1.91, "site_moments_μB": {"Fe1": 1.89, "Fe2": 2.26, "Fe3": 2.44, "Fe4": 1.92, "Fe5": 2.37, "C1": -0.14, "C2": -0.14}, "spin_polarisation_at_fermi_level_percent": -46, "list_of_orders": [{"order": "parallel spins", "energy_meV_per_magnetic_atom": 0}, {"order": "spins opposed in none of the Fe5–Fe5 pairs at 2.47 Å, all of the Fe3–Fe3 pairs at 2.50 Å, all of the Fe2–Fe3 pairs at 2.51 Å, all of the Fe1–Fe4 pairs at 2.51 Å and none of the Fe4–Fe5 pairs at 2.61 Å", "energy_meV_per_magnetic_atom": 57}, {"order": "spins opposed in none of the Fe5–Fe5 pairs at 2.47 Å, none of the Fe3–Fe3 pairs at 2.50 Å, none of the Fe2–Fe3 pairs at 2.51 Å, all of the Fe1–Fe4 pairs at 2.51 Å and none of the Fe4–Fe5 pairs at 2.61 Å", "energy_meV_per_magnetic_atom": 66}, {"order": "spins opposed in all of the Fe5–Fe5 pairs at 2.47 Å, all of the Fe3–Fe3 pairs at 2.50 Å, all of the Fe2–Fe3 pairs at 2.51 Å, none of the Fe1–Fe4 pairs at 2.51 Å and all of the Fe4–Fe5 pairs at 2.61 Å", "energy_meV_per_magnetic_atom": 76}]}, "structure": {"cell": {"a": 4.502, "b": 6.856, "c": 11.815}, "sites": [["Fe", "4c", 0.0767, 0.25, 0.1271], ["Fe", "4c", 0.2521, 0.25, 0.9164], ["Fe", "4c", 0.2543, 0.25, 0.7042], ["Fe", "8d", 0.0727, 0.066, 0.3109], ["Fe", "8d", 0.25, 0.5657, 0.0208], ["C", "4c", 0.472, 0.25, 0.0633], ["C", "8d", 0.0305, 0.0274, 0.8447]], "relaxed_in": "r²SCAN", "starting_structure": "a calculated one from the Materials Project"}, "ground_state": {"method": "r²SCAN", "program": "dft", "energy_above_hull_meV_per_atom": 189}, "notes_on_the_results": {"notes": ["By their coarse meshes of k-points, the list's energies can be several meV off.", "The polarisation is averaged over about 0.1 eV, and is negative since it favours the minority spin.", "This is the lowest state found from 42 collinear starts. The list's distances and energies, per Fe, are from rougher runs with fewer k-points, on the structure relaxed from parallel spins. With the two compared states relaxed and with the full k-points, the best other state lies 45 meV per Fe higher. The list leaves out further states, from +86 up."]}}